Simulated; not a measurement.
{"formula": "SnSeS", "space_group": "C2/m", "property": "lattice thermal conductivity", "of": {"temperature_K": 600}, "method": {"name": "the phonons' Boltzmann equation with three-phonon, four-phonon and isotope scattering, and wave-like tunnelling between branches, on forces from r²SCAN+rVV10", "program": "The DFT code, phono3py 4.13 and FourPhonon 1.3, with our own scripts for the force constants", "known_error": "In our test of r²SCAN+rVV10 near 300 K on 14 crystals of layers or chains, and none of molecules, it was typically a factor of 1.4 from the measured value, and mostly too high."}, "notes": ["Se and S are ordered here on sites with like surroundings, over which a real sample may mix them at random. The conductivity is the ordered model's. Scattering by disorder is left out, so the disordered alloy's may be several times lower, above all where it mixes unlike masses.", "The conductivity is a mean over directions, for the perfect lattice as it is at 0 K, whether or not that survives to this temperature.", "The force constants were fitted to the forces in 244 randomly displaced supercells, with Born charges found by perturbation theory with r²SCAN.", "Across weak bonds the value is the least sure: in three layered crystals, other random supercells moved it by 11 to 24%, and the ratio of the best direction to the worst by up to 37%.", "The strongest bonds set the cubic forces' share, which says little of a loosely held atom.", "The carriers' medians are weighted by the heat that each mode carries, and that of the free path needn't be the product of the other two. These medians follow whichever modes still carry the heat, so more scattering can raise them.", "The carriers' speed along a direction is only its part that way, and the figures that name no direction are of the mean.", "Branches are counted from the lowest at each wavevector.", "The phonons' mesh has 2,090 wavevectors, and a listed mode's share of the heat is that of all its equivalent wavevectors together. The modes nearest Γ also stand for the longer waves that the mesh misses, so their shares, and those of the lowest frequencies, depend on the mesh.", "Tunnelling between branches is in the conductivity, and is left out of the shares of the heat and of the medians.", "Wavevectors q are in the reciprocal axes of the conventional cell.", "The values leave out spin–orbit coupling."], "caution": "Some of these results are doubtful; see the notes after them.", "values": {"conductivity_W_per_m_K": 4.0, "conductivity_by_axis_W_per_m_K": {"a": 0.9, "b": 5.5, "c": 5.7}, "principal_conductivities_W_per_m_K": [0.74, 5.5, 5.7], "isotopically_pure_conductivity_W_per_m_K": 4.0, "conductivity_in_100_nm_grains_W_per_m_K": 2.8, "conductivity_by_axis_within_one_100_nm_grain_W_per_m_K": {"a": 0.58, "b": 4.0, "c": 4.0}, "frequency_below_which_heat_is_carried_in_100_nm_grains_cm-1": {"50%": 62, "90%": 118}, "percent_of_heat_by_the_lowest_three_branches_in_100_nm_grains": 60, "lattice_thermal_diffusivity_mm2_per_s": 2.4, "isochoric_heat_capacity_MJ_per_m3_K": 1.62, "heat_carriers": {"median_free_path_nm": 25, "median_speed_km_per_s": 2.6, "median_lifetime_ps": 8.9, "percent_of_heat_capacity_that_carries_half_the_heat": 2.0}, "heat_carriers_along_the_best_direction": {"median_speed_km_per_s": 2.3, "median_lifetime_ps": 8.2, "percent_of_heat_capacity_that_carries_half_the_heat": 1.1}, "heat_carriers_along_the_worst_direction": {"median_speed_km_per_s": 1.3, "median_lifetime_ps": 38, "percent_of_heat_capacity_that_carries_half_the_heat": 0.13}, "frequency_below_which_heat_is_carried_cm-1": {"50%": 46, "90%": 111}, "percent_of_heat_by_frequency_cm-1": {"0 to 20": 10, "20 to 40": 33, "40 to 60": 17, "60 to 80": 11, "80 to 100": 13, "100 to 120": 9, "120 to 140": 3, "over 140": 4}, "percent_of_heat_by_branch": {"1": 16, "2": 20, "3": 33, "4": 15, "5": 9, "6": 2, "7 to 18": 4}, "modes_that_carry_the_most_heat": [{"branch": 3, "at": "q = (1/5, 1/19, 0)", "equivalent_wavevectors": 4, "frequency_cm-1": 24, "speed_km_per_s": 4.5, "lifetime_ps": 49, "percent_of_heat": 2.3}, {"branch": 3, "at": "q = (0, 1/19, 0)", "equivalent_wavevectors": 2, "frequency_cm-1": 23, "speed_km_per_s": 4.7, "lifetime_ps": 68, "percent_of_heat": 2.0}, {"branch": 3, "at": "q = (0, 0, 1/11)", "equivalent_wavevectors": 2, "frequency_cm-1": 23, "speed_km_per_s": 4.8, "lifetime_ps": 64, "percent_of_heat": 1.9}, {"branch": 3, "at": "q = (1/5, 0, −1/11)", "equivalent_wavevectors": 2, "frequency_cm-1": 24, "speed_km_per_s": 4.7, "lifetime_ps": 53, "percent_of_heat": 1.6}, {"branch": 3, "at": "q = (0, 1/19, 1/11)", "equivalent_wavevectors": 4, "frequency_cm-1": 32, "speed_km_per_s": 4.7, "lifetime_ps": 28, "percent_of_heat": 1.4}, {"branch": 3, "at": "q = (1/5, 1/19, −1/11)", "equivalent_wavevectors": 4, "frequency_cm-1": 32, "speed_km_per_s": 4.6, "lifetime_ps": 27, "percent_of_heat": 1.3}, {"branch": 3, "at": "q = (1/5, 0, 1/11)", "equivalent_wavevectors": 2, "frequency_cm-1": 24, "speed_km_per_s": 4.3, "lifetime_ps": 57, "percent_of_heat": 1.2}, {"branch": 2, "at": "q = (1/5, 1/19, 0)", "equivalent_wavevectors": 4, "frequency_cm-1": 15, "speed_km_per_s": 2.8, "lifetime_ps": 58, "percent_of_heat": 1.1}], "heat_capacity_weighted_anharmonic_linewidth_percent_of_frequency": 4.7, "cubic_forces_at_classical_thermal_displacements_percent_of_harmonic": 23, "four_phonon_percent_of_heat_carrying_phonons_scattering": 9, "tunnelling_percent_of_conductivity": 4}, "structure": {"cell": {"a": 12.623, "b": 3.747, "c": 6.472, "beta": 100.68}, "sites": [["Sn", "4i", 0.2507, 0, 0.2469], ["Se", "4i", 0.3785, 0, 0.6308], ["S", "4i", 0.1337, 0, 0.876]], "relaxed_in": "r²SCAN+rVV10", "starting_structure": "a calculated one from the Alexandria database"}, "ground_state": {"method": "r²SCAN+rVV10", "program": "dft", "energy_above_hull_meV_per_atom": 9, "magnetic_order": "none"}, "notes_on_the_results": {"notes": ["The direction of the lowest principal value lies along the normal to b and c.", "The conductivity would be 11% higher without four-phonon scattering, and 7% lower in the relaxation-time approximation.", "Our own correction for the longest sound waves, which phono3py's mesh samples poorly, gives 8% of the conductivity.", "The grains' walls are taken to scatter every phonon. The conductivity in grains includes 0.14 W/(m K) of tunnelling, which was calculated again with the walls' scattering added to the modes' widths. The values by axis within one grain include tunnelling.", "Tunnelling isn't calculated again for the mean values without four-phonon scattering and with one isotope of each element, but is held at 0.14 W/(m K).", "By the fitted force constants, the lowest optical mode at Γ is 71 cm⁻¹, with 73% of its kinetic energy on Sn and 22% on Se; and the lowest mode of the waves that double the cell, at the zone-boundary point q = (1, 0, 0), is 19 cm⁻¹, moving the atoms mostly along c, with 53% of its kinetic energy on Sn, 33% on Se and 14% on S. Under 40 cm⁻¹ the fit can be off by tens of cm⁻¹, and can hide a weak instability. A mode can be low because its atoms are heavy, so these shares needn't show which atom is held most loosely.", "At 600 K its phonons are strongly damped. Heat then also shifts their frequencies, which is left out, and can change the value by a third or more.", "A separate calculation of its harmonic spectrum, by frozen waves, found no imaginary mode at its own wavevectors.", "The remaining notes are on the crystal's structure and ground state.", "At its size, the gap in r²SCAN+rVV10 is typically 20 to 40% too narrow, by our tests, and can be under half the real one."]}, "run_times": {"this_property": ["Drawing of randomly displaced supercells: 2 s on 4 vCPUs (AMD EPYC).", "r²SCAN+rVV10 single point, 96 runs: from 6 s (30 atoms, 9 k-points) to 20 s (30 atoms, 32 k-points) on 16 vCPUs, summing to 16 min.", "r²SCAN+rVV10 single point, 152 runs: from 9 s (18 atoms, 12 k-points) to 24 s (30 atoms, 2×2×2 k-mesh) on 4 vCPUs (AMD EPYC), summing to 40 min.", "r²SCAN DFPT permittivity and Born charges with their ground state (6 atoms, 160 k-points, further k-points of its own for the field's response): 44 s on 16 vCPUs (Intel Xeon).", "phono3py and FourPhonon, phonon Boltzmann transport with three-phonon scattering and randomly sampled four-phonon processes, after a fit of force constants to given forces (6 atoms, 2,090 three-phonon q-points): 5.9 min on 16 vCPUs (AMD EPYC).", "Together these used 8.8 vCPU-hours."]}}